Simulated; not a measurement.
{"fragment": "Al(CH2CHCH2)(CH3)2", "formula": "AlC5H11", "face": "NiAl(110)", "about": "Part of a network of reactions for the thermal atomic layer deposition of NiAl on itself. The slab was cut from the crystal at rev-vdW-DF2's lattice (a = 2.881 Å), and is 6.2 Å thick, with its lowest 50% of atoms held and Al and Ni outermost. In rev-vdW-DF2 it had the lowest surface energy of 8 endings of 5 low-index faces that aren't polar, each in its smallest cell, at chemical potentials midway between those of the film's equilibria with its two neighbouring solids. In rev-vdW-DF2's tests of this slab with Cl, CO and an adatom, a finer k-mesh than the energies' moved an energy of adsorption by up to 0.02 eV (1.2%), a wider cell (where the site was the same) by 0.01 eV (1.1%), and more held layers by 0.04 eV (2.9%), where the percentages are of those energies' mean size.", "method": "Plane-wave PAW DFT. rev-vdW-DF2 made the structures and vibrations, from starts that learned potentials proposed, and r²SCAN+rVV10, optB88-vdW and RPBE are single points on those structures. optB88-vdW is close kin to rev-vdW-DF2, so their agreement shows little, and RPBE has no dispersion, so it binds large fragments too weakly. A star marks what is adsorbed. Each fragment is alone in its cell on a clean face, where a film that grows is crowded and rough. Energies are electronic, with no zero-point energy unless they say so. The slab is Al32Ni32, with its lowest 32 atoms held, in a cell of 0.94 nm² by 22.5 Å, with a dipole correction. Its k-mesh is 2×2 shifted for structures and 3×3 for energies, which are extrapolated from a Gaussian smearing of 0.2 eV. Each energy had a search for lower electronic states. rev-vdW-DF2's also tested for a magnet, and the other methods have spin only where it found one. Free molecules and solids were relaxed in rev-vdW-DF2 too, in cells and meshes of their own, and each method has one cutoff for them and the slab. Atoms count as bonded within 1.22 times the sum of their covalent radii plus 0.1 Å, and hollows of different stacking aren't told apart. Wavenumbers are with the slab held still, so by the reduced mass the stretch of a bond to one of its atoms is too low, by up to about half where that atom is much the lighter.", "search": "The learned potential PET-MAD relaxed 112 starts, which were made by docking it at random sites. It then tried 96 changes to the lowest. Another learned potential relaxed 144 more starts. DFT relaxed 5 of the proposed structures.", "known_errors": ["Against 9 binding energies of H, O and small molecules on Ru, Rh and Ir, derived from measurements, the mean absolute error was 0.33 eV (29% of the mean size) in rev-vdW-DF2, 0.49 (43%) in r²SCAN+rVV10, 0.33 (29%) in optB88-vdW and 0.29 (25%) in RPBE. In rev-vdW-DF2, all of them were too strong. RPBE's error is mostly that of NH₃ and two alkanes, which it binds too weakly or not at all. In rev-vdW-DF2, 7 differences between them of over 0.2 eV (0.61 on average) were 25% off, and 100% had the right sign. So rev-vdW-DF2 missed our pass mark (0.2 eV and 25%, with differences under 50% off and 85% right in sign). Trends between faces are barely tested. No measured case had a halogen, a precursor or a large ligand, or was on Mo or a compound.", "In all 26 whole reactions that were checked against tabulated enthalpies (of metal halides, carbonyls and RuO₄), all four methods put the way from the gaseous precursor to the film too far uphill, by a mean 1.6 to 1.9 eV a molecule (47% to 57% of the mean size). Their spread doesn't show this error, and how it's shared among the steps is unknown.", "A random 75 early fragments were searched again, about three times as hard and from another seed. In rev-vdW-DF2 that found a state over 0.1 eV lower (3% of a mean formation energy) in 6 of them, by at most 0.8 eV. The larger ones among them had had about 50 to 65 starts on PET-MAD, where later ones have 112."], "first_starts_that_became_something_else_on_PET-MAD": {"Al(CH2CHCH2)(CH3)* + CH3*": 2, "Al(CH3)2* + CH2CHCH2*": 2}, "adsorption_energy_eV": {"reaction": "Al(CH2CHCH2)(CH3)2(g) → Al(CH2CHCH2)(CH3)2*", "rev-vdW-DF2": -1.36, "r²SCAN+rVV10": -1.61, "optB88-vdW": -1.3, "RPBE": 0.03, "range": "1.64 eV, 153% of their mean size (0.31 eV without RPBE)", "signs": "too near zero to tell"}, "formation_energy_eV": {"reaction": "Al(solid) + 5 CH4(g) → Al(CH2CHCH2)(CH3)2* + 4.5 H2(g)", "rev-vdW-DF2": 3.25, "r²SCAN+rVV10": 3.43, "optB88-vdW": 3.1, "RPBE": 5.06, "range": "1.96 eV, 53% of their mean size (0.33 eV without RPBE)", "signs": "agree"}, "desorption": {"about": "Whole, by detailed balance with an ideal gas, assuming that every collision sticks with no barrier, on 15 sites a nm². It may react sooner. The adsorbate's atoms vibrate harmonically on a rigid slab, with imaginary modes and those under 50 cm⁻¹ raised to that, which understates the entropy of what is loosely bound.", "°C": [200, 300, 400], "rev-vdW-DF2_zero_point_change_on_adsorbing_eV": -0.01, "free_energy_of_adsorption_at_10_Pa_eV": {"rev-vdW-DF2": [0.06, 0.35, 0.64], "r²SCAN+rVV10": [-0.2, 0.09, 0.38], "optB88-vdW": [0.11, 0.41, 0.69]}, "log10_rate_constant_per_s": {"rev-vdW-DF2": [4.5, 6.9, 8.6], "r²SCAN+rVV10": [1.8, 4.7, 6.7], "optB88-vdW": [5.1, 7.4, 9.0], "range": [3.3, 2.7, 2.3]}, "unbound_at_this_structure_or_too_weakly_bound_for_a_rate_in": ["RPBE"]}, "in_rev-vdW-DF2": {"bonded": "Al to 2 Al and 2 Ni; C to 1 Ni (×2); C to 1 Al", "bonds_to_the_slab_Å": {"Al1–Ni(s)": [2.65, 2.67], "Al1–Al(s)": [2.7, 3.15], "C2–Ni(s)": [2.1], "C5–Ni(s)": [2.15], "C7–Al(s)": [2.22]}, "own_bonds_Å": {"C2–C5": 1.41, "Al1–C7": 2.29, "C5–C7": 1.49, "Al1–C10": 1.99, "Al1–C14": 2.0}, "bader_charge_e": -0.38, "bader_charges_e": {"Al1": 1.99, "C2": -0.18, "C5": -0.13, "C7": -0.72, "C10": -0.67, "C14": -0.68}, "work_function_eV": {"clean": 4.89, "with_it": 4.48}, "d_band_centre_of_the_bonded_atoms_when_clean_eV": -1.53, "largest_move_of_a_slab_atom_Å": 0.24, "wavenumbers_cm-1": "37 83 88 96 106 133 141 155 156 187 210 231 249 326 404 491 544 555 573 604 627 661 711 736 882 909 928 988 1062 1153 1156 1163 1192 1315 1374 1383 1389 1397 1408 1436 2872 2899 2902 2951 2970 2973 2983 2990 3007 3009 3062", "poses_and_their_eV_above_it_on_the_structures_mesh": [["Al to 2 Al and 2 Ni; C to 1 Ni (×2); C to 1 Al", 0.0], ["Al to 2 Al and 2 Ni; C to 1 Al; C to 1 Ni (×2)", 0.0], ["Al to 2 Al and 2 Ni; C to 1 Ni (×3)", 0.06]], "structure_Å": "Al1 0.00 0.00 2.11; C2 -2.88 3.73 2.05; H3 -2.77 4.78 2.35; H4 -3.83 3.29 2.35; C5 -1.73 2.90 2.06; H6 -0.78 3.39 2.31; C7 -1.77 1.43 2.28; H8 -2.81 1.05 2.32; H9 -1.33 1.21 3.27; C10 -0.65 -1.54 3.19; H11 -1.54 -2.06 2.80; H12 -0.86 -1.19 4.21; H13 0.16 -2.30 3.26; C14 1.39 1.02 3.12; H15 1.61 2.04 2.75; H16 1.05 1.10 4.17; H17 2.34 0.47 3.12; Al(s) 1.91 -1.34 -0.01; Al(s) -1.51 1.03 0.12; Ni(s) -0.56 -1.27 -0.16; Ni(s) 1.01 0.96 -0.17; Ni(s) -2.30 3.44 0.05"}, "run_times": ["a search for a fragment's poses with the learned potential PET-MAD (81 atoms): 920 s on 16 vCPUs (AMD EPYC).", "relaxations with a learned potential, and not DFT (81 atoms): 28 s on one shared H100.", "rev-vdW-DF2 relaxation of a slab, 6 runs (64 to 81 atoms): 23 to 225 s each on 16 vCPUs (AMD EPYC).", "rev-vdW-DF2 single point on a slab, with a search for lower electronic states, 4 runs (64 to 81 atoms): 11 to 229 s each on 16 vCPUs (AMD EPYC).", "r²SCAN+rVV10 single point on a slab, with a search for lower electronic states, 2 runs (64 to 81 atoms): 71 to 91 s each on 16 vCPUs (AMD EPYC).", "optB88-vdW single point on a slab, with a search for lower electronic states, 2 runs (64 to 81 atoms): 18 to 43 s each on 16 vCPUs (AMD EPYC).", "RPBE single point on a slab, with a search for lower electronic states, 2 runs (64 to 81 atoms): 17 to 30 s each on 16 vCPUs (AMD EPYC).", "rev-vdW-DF2 force constants of an adsorbate by finite differences in the DFT code, 3 runs (81 atoms): 362 to 426 s each on 16 vCPUs (AMD EPYC)."]}